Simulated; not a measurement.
{"formula": "Hg2TeBr3", "space_group": "P2_1/c", "property": "large polarons", "method": {"name": "r²SCAN+rVV10, by Fröhlich's model and Feynman's solution of it, from the band masses, the Born charges and the vibrations at Γ, with the response to a field in r²SCAN", "program": "dft", "known_error": "In our tests on six simple semiconductors and halides, the electrons' coupling lay within 20% of the value that follows from measurements in five (listed by Devreese, arXiv:cond-mat/0004497) and was half of it in CuCl (whose measured phonon we took from memory), and holes, edges of d or f bands and compounds of Pb, Bi or Po weren't tested."}, "notes": ["Spin–orbit coupling is left out. Where an edge is made of the levels of Hg or Te or Br, other than s levels, it can change that carrier's mass severalfold, and the other values change with the mass.", "Masses are in electron masses, at the polar phonons' energy from each band edge, and α is the Fröhlich coupling. The model leaves out short-range forces, which can trap a carrier whatever its α.", "Here k is in the reciprocal vectors of the cell that is given.", "The remaining notes are on the crystal's structure and ground state.", "The gap of a halide in r²SCAN+rVV10 is typically 25 to 35% too narrow, by our tests."], "caution": "Some of these results are doubtful; see the notes after them.", "structure": {"cell": {"a": 7.517, "b": 10.004, "c": 11.576, "beta": 122.09}, "sites": [["Hg", "4e", -0.0381, 0.1884, 0.0274], ["Hg", "4e", 0.4683, 0.065, 0.6542], ["Te", "4e", 0.0891, 0.0632, 0.6273], ["Br", "4e", 0.2356, 0.7438, 0.7632], ["Br", "4e", 0.2656, 0.021, 0.0142], ["Br", "4e", 0.3488, 0.1539, 0.3675]], "relaxed_in": "r²SCAN+rVV10", "starting_structure": "a calculated one from the Materials Project"}, "values": {"electron_frohlich_coupling": null, "electron_polaron_binding_meV": null, "electron_polaron_mass_m_e": null, "hole_frohlich_coupling": null, "hole_polaron_binding_meV": null, "hole_polaron_mass_m_e": null, "mean_longitudinal_polar_phonon_meV": null}, "ground_state": {"method": "r²SCAN+rVV10", "program": "dft", "energy_above_hull_meV_per_atom": 0, "magnetic_order": "none"}, "notes_on_the_results": {"notes": ["A polar vibration is so soft that the coupling depends on small errors in the forces. The lowest polar one lies at 18 cm⁻¹, and its kinetic energy is 75% Hg and 19% Br. Adding (2.5 meV)² to the square of each vibration's energy changes the coupling by more than our limit of 8%.", "ε∞ is 6.01 and ε₀ is 16.9, and 1/ε∞ − 1/ε₀, as a mean over directions, is 0.105. The longitudinal polar modes that screen most lie between 4 and 22 meV. One mean stands for them only roughly. Of all this, only ε∞ counts as a value.", "Electrons, at a point near k = (0.02, 0.19, −0.3): the conductivity mass is 0.58, and α uses ⟨√m⟩² = 0.61. Summed over the polar modes, α is 3.10, and with a mean phonon of 10 meV the length √(ħ/2mω) is 24.6 Å. The polaron is bound by 33.4 meV, and its mass is 1.2. None of these numbers for the electrons counts as a value, since they rest on that soft vibration.", "Holes, at the zone-boundary point k = (0.5, 0, 0): the conductivity mass is 0.96, and α uses ⟨√m⟩² = 1.1. Summed over the polar modes, α is 4.21, and with a mean phonon of 10 meV the length √(ħ/2mω) is 18.1 Å. The polaron is bound by 45.5 meV, and its mass is 4.5. With the band's anisotropy, the coupling is taken to add to the polaron's mass as α = 5.34 would in a round band. By direction and band, the masses run from about 0.49 to 3.7 or more, so one mass stands for them only roughly. None of these numbers for the holes counts as a value, since they rest on that soft vibration, and since in r²SCAN+rVV10 another valley at a point near k = (0.03, 0.03, 0.25), or a flat stretch of the band, lies within 0.05 eV of their edge, and the model leaves that out.", "The lowest vibration at Γ, at 15 cm⁻¹, is too near zero to tell whether the crystal would distort.", "The remaining notes are on the crystal's structure and ground state.", "The crystal's relaxation moved far from the starting structure."]}, "run_times": {"this_property": ["r²SCAN+rVV10 finite-difference Γ-point phonons with their ground state (24 atoms, 24 k-points): 9.7 min on 16 vCPUs (Intel Xeon).", "r²SCAN DFPT permittivity and Born charges with their ground state (24 atoms, 24 k-points, further k-points of its own for the field's response): 9.8 min on 16 vCPUs (Intel Xeon).", "r²SCAN+rVV10 single point with band energies, 5 runs (24 atoms, 12 k-points): from 13 s (bands at 10 k-points) to 2.3 min (bands at 393 k-points) on 16 vCPUs (Intel Xeon), summing to 4.3 min.", "r²SCAN+rVV10 single point with band energies, 2 runs (24 atoms, 12 k-points, bands at 1 k-point): 31 to 33 s each on 4 vCPUs (Intel Xeon).", "Together these used 6.4 vCPU-hours."]}}